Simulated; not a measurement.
{"formula": "Ca2CuFeO3Se", "space_group": "P4/nmm", "property": "vacancy", "of": {"defect": "Fe vacancy", "charge": 0}, "method": {"name": "r²SCAN supercell, relaxed in a fixed cell", "program": "dft", "known_error": "In 25 pure metals the vacancy's energy was 0.3 eV from the measured one on average and up to 1.1 eV off, and five vacancies other than O's in compounds with a gap were 0.2 to 1.1 eV too low; no alloy or metallic compound was checked, and of magnetic compounds only two oxides, whose O vacancies were 0.3 and 0.9 eV too high."}, "notes": ["Only the neutral defect was calculated, though in a crystal with a gap a charged one may cost less.", "The remaining notes are on the crystal's structure and ground state.", "r²SCAN can choose the wrong magnetic order, or give one to a crystal that really has none."], "caution": "The crystal's structure or ground state is in some doubt; see the notes after the results.", "values": {"formation_energy_with_its_atom_put_in_its_element_eV": null, "element_as": null, "change_of_net_moment_muB": null}, "structure": {"origin_choice": 2, "cell": {"a": 3.835, "c": 15.341}, "sites": [["Ca", "2c", 0.25, 0.25, 0.199], ["Ca", "2c", 0.25, 0.25, 0.4158], ["Cu", "2a", 0.75, 0.25, 0], ["Fe", "2c", 0.25, 0.25, 0.6836], ["O", "2c", 0.25, 0.25, 0.5608], ["O", "4f", 0.75, 0.25, 0.2947], ["Se", "2c", 0.25, 0.25, 0.896]], "relaxed_in": "r²SCAN", "starting_structure": "a calculated one from the Open Quantum Materials Database"}, "ground_state": {"method": "r²SCAN", "program": "dft", "energy_above_hull_meV_per_atom": 11, "magnetic_order": "antiferromagnetic"}, "notes_on_the_results": {"notes": ["Its energy isn't settled. The crystal itself has a lower form, into which the defect lets it relax. With the atom put back, the supercell of 128 atoms relaxes to 2 meV per atom under the crystal, or 0.30 eV in all. There O has moved furthest, by 0.26 Å, and to within 0.1 Å the space group is P-42_1m. In a supercell of 128 atoms that repeats every 10.8 Å, the calculation gave 3.25 eV for the vacancy, against ferromagnetic bcc Fe (space group Im-3m). That is after 0.05 eV was taken off, by an estimate, for electrons or holes that crowd the bands. The vacancy is set against the supercell relaxed without it, which lies 0.30 eV under the undistorted crystal. The cell's net moment changed by 3.99 μB. A lone vacancy's energy in this crystal may be very different, so nothing here counts as a value. A learned potential (PET-OMat) finds the crystal itself ready to distort, as DFT does, so DFT started from the undistorted crystal. There was no general search for other minima, and one may be lower. Five further starting structures for DFT had a new bond between two of the vacancy's anions, or one anion moved into the empty site. One of the second kind gave the lowest form. Its lead over the other forms may include the crystal's own gain.", "The remaining notes are on the crystal's structure and ground state.", "Without a U, the gap in r²SCAN of a compound with moments on an open d shell can be several times too narrow."]}, "run_times": {"this_property": ["The learned potential PET-OMat, relaxations of a supercell with a vacancy (127 atoms, 1 defect position): 1.7 min on 16 vCPUs (Intel Xeon).", "r²SCAN relaxation in a fixed cell, 7 runs (8 k-points, spin-polarised): from 3.0 min (128 atoms, 6 steps) to 25 min (127 atoms, 22 steps) on 16 vCPUs, summing to 90 min.", "r²SCAN single point, 10 runs (spin-polarised): from 20 s (32 atoms, 32 k-points) to 24 min (128 atoms, 36 k-points) on 16 vCPUs, summing to 57 min.", "Together these used 40 vCPU-hours.", "Its runs, timed or not, include those on the perfect crystal, but not any shared ones behind its element's energy."]}}